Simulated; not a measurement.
{"formula": "PaPuO4", "space_group": "R-3m", "property": "relaxed structure and formation energy", "method": {"name": "r²SCAN", "program": "dft", "known_error": "On compounds of Pa to Cm in our tests, with or without rVV10, it missed over 50 measured formation enthalpies by 0.07 to 0.08 eV per atom and 147 volumes by 2.2% on average."}, "notes": ["A learned potential took the relaxation's first steps, and DFT finished it. No distortion of lower symmetry was looked for, except any that an order of spins or orbitals brings, so the crystal may be unstable against one.", "The values with spin–orbit coupling rest on a further run, with no atom moved and the spins started along c. All the others leave it out. With Pa to Cm we haven't tested the coupling's effect on the formation energy against measurement, and it can differ much between functionals and between programs.", "The hull is built from a list of measured and predicted phases of these elements, in the same method. Most of those were relaxed by a learned potential and then loosely by DFT, which in a few left the potential's cell as it was.", "In our tests the cohesive energies of Th to Cm missed by up to 1 eV per atom.", "The density takes Pu's mass number as 244.", "A label such as O1 counts that element's sites, in the structure's order.", "Few compounds of Pa have been made, so a missing competing phase is likelier than usual.", "A partly filled 5f shell has several states in r²SCAN, and a calculation can end in one that is up to 0.1 eV per atom above the lowest, with another gap and another ranking of the magnetic orders.", "The moments on plutonium are the spins alone, without the orbital moment, which opposes the spin and is usually as large or larger. The real moments on plutonium, and their order, may be quite different, or they may vanish. With five 5f electrons plutonium's real moment is about 1 μB at most, and with six it is zero, so a larger spin here doesn't mean a larger real moment.", "Protactinium and plutonium have no stable isotopes, so this crystal is radioactive.", "Its gap is called direct or indirect in the zone of the magnetic cell, which is twice as large as the crystal's primitive cell and folds its bands. r²SCAN puts the filled 5f levels of plutonium too high and the empty ones too low, so the real gap may be much wider than r²SCAN's, as it was by 1.5 to 2 eV in our tests of three dioxides.", "Its two gaps alone don't show whether spin–orbit coupling has inverted the bands.", "With spin–orbit coupling a gap in r²SCAN is usually too narrow, unless the bands are inverted, so it needn't be nearer the real one than the gap without.", "r²SCAN can choose the wrong magnetic order, or give one to a crystal that really has none."], "caution": "Some of these results are doubtful; see the notes after them.", "structure": {"cell": {"a": 3.886, "c": 18.689}, "sites": [["Pa", "3a", 0, 0, 0], ["Pu", "3b", 0, 0, 0.5], ["O", "6c", 0, 0, 0.1173], ["O", "6c", 0, 0, 0.3682]], "relaxed_in": "r²SCAN", "before_relaxation": {"source": "a calculated one from the Alexandria database", "space_group": "R-3m", "cell": {"a": 3.873, "c": 18.793}, "sites": [["Pa", "3a", 0, 0, 0], ["Pu", "3b", 0, 0, 0.5], ["O", "6c", 0, 0, 0.1189], ["O", "6c", 0, 0, 0.3691]]}}, "values": {"formation_energy_eV_per_atom": -3.872, "energy_above_hull_meV_per_atom": 0, "cohesive_energy_eV_per_atom": 7.37, "band_gap_eV": 0.43, "gap_is_direct": false, "least_direct_gap_eV": 0.55, "density_g_per_cm3": 10.99, "volume_Å3_per_atom": 13.58, "magnetic_order": "antiferromagnetic", "kind_of_order_is_decided_in_this_method": true, "net_moment_μB_per_formula_unit": 0.0, "formation_energy_with_spin_orbit_eV_per_atom": -3.87, "band_gap_with_spin_orbit_eV": 0.18, "dimensions_of_bonding": 3, "is_polar": false, "nearest_neighbours_Å": {"Pa–O": 2.19, "Pu–O": 2.43}, "neighbours": {"Pa": "8 O (2 at 2.19 and 6 at 2.34 Å) [PaO₈ cube]", "Pu": "8 O (6 at 2.43 and 2 at 2.46 Å) [PuO₈ cube]", "O1": "1 Pa at 2.19 Å and 3 Pu at 2.43 Å", "O2": "3 Pa at 2.34 Å and 1 Pu at 2.46 Å"}, "shortest_distances_of_other_pairs_Å": {"Pa–Pu": 3.84, "Pa–Pa": 3.89, "Pu–Pu": 3.89}, "lowest_mixture_of_other_formulas": [{"formula": "PaPu2O6", "space_group": "Immm", "share_of_atoms": 0.6, "formation_energy_eV_per_atom": -3.797, "structure_is_from": "Alexandria"}, {"formula": "Pa3PuO8", "space_group": "Pm-3m", "share_of_atoms": 0.4, "formation_energy_eV_per_atom": -3.871, "structure_is_from": "Alexandria"}], "energy_above_that_mixture_meV_per_atom": -45}, "notes_on_the_results": {"notes": ["Through its 8 O, Pa shares edges with 6 Pa and 6 Pu. Through its 8 O, Pu shares edges with 6 Pa and 6 Pu.", "The formation energy is relative to tetragonal Pa, distorted δ-Pu (not its usual form, antiferromagnetic in r²SCAN, unlike the real metal) and O₂ molecules.", "Another structure of this formula, one from the Materials Project in space group I4_1/amd, lies 8 meV per atom above the crystal.", "In its magnetic order, a distortion strains the crystal by up to 0.4%, which is averaged out in the structure that is given."]}, "run_times": {"relaxation_and_ground_state": ["The learned potential PET-OMat, first guess at the structure, which DFT may not use (6 atoms): 9 s on 4 vCPUs (AMD EPYC).", "r²SCAN single point, 11 runs (spin-polarised): from 14 s (6 atoms, 200 k-points, light settings) to 84 s (12 atoms, 128 k-points, light settings) on 4 vCPUs (Intel Xeon), summing to 9.0 min.", "r²SCAN single point, 9 runs (spin-polarised): from 21 s (12 atoms, 100 k-points, light settings) to 94 s (24 atoms, 64 k-points, light settings) on 16 vCPUs, summing to 6.3 min.", "r²SCAN relaxation, 6 runs (spin-polarised): from 44 s (6 atoms, 500 k-points, 2 steps) to 2.9 min (6 atoms, 500 k-points, 11 steps) on 16 vCPUs (Intel Xeon), summing to 10 min.", "r²SCAN single point with band energies, 3 runs (12 atoms, 256 k-points, spin-polarised): from 21 s (bands at 236 k-points) to 31 s (bands at 11 k-points) on 16 vCPUs, summing to 76 s.", "r²SCAN single point with band energies (12 atoms, 80 k-points, bands at 14 k-points, spin-polarised): 56 s on 4 vCPUs (Intel Xeon).", "r²SCAN+SOC single point with band energies, 2 runs (12 atoms, 80 k-points): 2.1 min (bands at 14 k-points) and 7.6 min (with a search for the band edges over many further k-points) on 16 vCPUs (Intel Xeon).", "Together these used 8.0 vCPU-hours."]}}